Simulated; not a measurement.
{"formula": "NdCuW2O8", "space_group": "P-1", "property": "band gap under pressure", "method": {"name": "r²SCAN, from cells of slightly less and more volume with the shape and atoms relaxed, at 0 K", "program": "our DFT code", "known_error": "In our tests of r²SCAN on nine mostly stiff crystals without moments, the gap's dE/d ln V was on average 1.0 eV from the measured one and its dE/dP 7 meV per GPa, though a soft crystal's error per GPa can be many times that; none of those tests used our PAW files with 4f in the core."}, "notes": ["With 4f held in the core, the band edges are those of the other electrons, and the real crystal may have a 4f level between them.", "The slopes leave out spin–orbit coupling, which can change them.", "The remaining notes are on the crystal's structure and ground state.", "Nd is calculated as trivalent, with its 4f electrons held in the core, so their moment and levels are left out. Its PAW file is pslibrary's, regenerated with an added f projector that was set by agreement with VASP.", "r²SCAN binds monovalent Cu in oxides too weakly against divalent Cu and the metal, by about 0.1 eV for each Cu atom in our test against measurement. So it makes Cu₂O unstable against CuO and Cu, though the real one is stable.", "r²SCAN puts Cu's and Ag's filled d levels too high, so such a compound's gap is typically 0.8 to 1.5 eV too narrow, and can close.", "The ground state's values with spin–orbit coupling are our DFT code's without it, plus the changes that VASP finds in r²SCAN, since our DFT code can't add it with our PAW files that hold 4f electrons in the core."], "caution": "Some of these results are doubtful; see the notes after them.", "values": {"gap_slope_with_pressure_meV_per_GPa": -46.9, "gap_slope_with_log_volume_eV": 3.74, "least_direct_gap_slope_with_log_volume_eV": null, "hydrostatic_bulk_modulus_GPa": 79.8}, "structure": {"cell": {"a": 4.984, "b": 6.048, "c": 6.256, "alpha": 109.22, "beta": 92.51, "gamma": 111.18}, "sites": [["Nd", "1a", 0, 0, 0], ["Cu", "1f", 0.5, 0, 0.5], ["W", "2i", 0.2435, 0.4772, 0.6652], ["O", "2i", 0.0266, 0.6879, 0.66], ["O", "2i", 0.0126, 0.2579, 0.7756], ["O", "2i", 0.4641, 0.2976, 0.5224], ["O", "2i", 0.5068, 0.2759, 0.0836]], "relaxed_in": "r²SCAN", "starting_structure": "a calculated one from the Materials Project"}, "ground_state": {"method": "r²SCAN", "program": "our DFT code", "energy_above_hull_meV_per_atom": 35, "band_gap_eV": 1.45, "band_gap_with_spin_orbit_eV": 1.41, "magnetic_order_without_4f_moments": "none"}, "notes_on_the_results": {"notes": ["With 2% less and more volume (steps of 0.02 in ln V), and the shape and atoms relaxed, the pressure changes by +1.63 and −1.56 GPa, which is a bulk modulus of 79.8 GPa. Each 1% of volume changes a by 0.29%, b by −0.02% and c by 0.59%, and the angles too.", "The r²SCAN gap changes by −77 meV when squeezed and by +73 meV when stretched, so dE/d ln V is 3.74 eV and dE/dP is −46.9 meV per GPa.", "The least direct gap changes by −67 meV when squeezed and by +53 meV when stretched. Those make no single slope. The squeezed side alone gives a dE/d ln V of 3.33 eV and the stretched side 2.65, and neither counts as a result."]}, "run_times": {"this_property": ["Our DFT code, r²SCAN relaxation in a fixed cell, 11 runs (12 atoms, 240 k-points): from 15 s (1 step) to 36 s (6 steps) on 16 vCPUs (AMD EPYC), summing to 4.8 min.", "Our DFT code, r²SCAN single point with band energies, 3 runs (12 atoms, 64 k-points, bands at 109 k-points): 8 to 9 s each on 16 vCPUs (AMD EPYC), summing to 26 s.", "Together these used 85 vCPU-minutes."]}}